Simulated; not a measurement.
{"formula": "Tl3BiNp2O9", "space_group": "P-3m1", "property": "relaxed structure and formation energy", "method": {"name": "r²SCAN+U (U = 1 eV on Np)", "program": "dft", "known_error": "On 18 oxides and halides of Np and Pu in our tests, each left out of the fit of its elements' energies, it missed measured formation enthalpies by 0.04 eV per atom on average, but, partly against estimated enthalpies, it put some halides 0.05 to 0.27 too low."}, "notes": ["A learned potential took the relaxation's first steps, and DFT finished it. No distortion of lower symmetry was looked for, except any that an order of spins or orbitals brings, so the crystal may be unstable against one.", "The values with spin–orbit coupling rest on a further run, with no atom moved and the spins started along c. All the others leave it out. Without spin–orbit coupling, the formation energy of a compound of Pb or Bi is probably too low.", "The hull is built from a list of measured and predicted phases of these elements, in the same method. Most of those were relaxed by a learned potential and then loosely by DFT, which in a few left the potential's cell as it was.", "The energies of the metals with a U, and of O₂, F₂ and Cl₂, each have a shift that is fitted to measured formation enthalpies.", "A label such as Tl1 counts that element's sites, in the structure's order.", "Our list of phases has no other structure of this formula, so none was compared.", "The moments on neptunium are the spins alone, without the orbital moment, which opposes the spin and is usually as large or larger. The real moments on neptunium, and their order, may be quite different, or they may vanish.", "Neptunium has no stable isotope, so this crystal is radioactive.", "The formation energy isn't corrected for spin–orbit coupling.", "In our tests on NpO₂ and PuO₂, the gap in r²SCAN+U was 0.9 to 1.4 eV too narrow (against the measured gaps in McCleskey et al., J. Appl. Phys. 113, 013515, 2013).", "With spin–orbit coupling a gap in r²SCAN+U is usually too narrow, so it needn't be nearer the real one than the gap without.", "r²SCAN+U can choose the wrong magnetic order, or give one to a crystal that really has none."], "caution": "Some of these results are doubtful; see the notes after them.", "structure": {"cell": {"a": 6.126, "c": 7.523}, "sites": [["Tl", "1a", 0, 0, 0], ["Tl", "2d", "1/3", "2/3", 0.3404], ["Bi", "1b", 0, 0, 0.5], ["Np", "2d", "1/3", "2/3", 0.8383], ["O", "3e", 0.5, 0, 0], ["O", "6i", 0.178, 0.822, 0.6836]], "relaxed_in": "r²SCAN+U (U = 1 eV on Np)", "before_relaxation": {"source": "a calculated one from the Alexandria database", "space_group": "P-3m1", "cell": {"a": 6.184, "c": 7.596}, "sites": [["Tl", "1a", 0, 0, 0], ["Tl", "2d", "1/3", "2/3", 0.3389], ["Bi", "1b", 0, 0, 0.5], ["Np", "2d", "1/3", "2/3", 0.8389], ["O", "3e", 0.5, 0, 0], ["O", "6i", 0.1784, 0.8216, 0.6848]]}}, "values": {"formation_energy_eV_per_atom": -2.051, "energy_above_hull_meV_per_atom": 37, "band_gap_eV": 1.8, "gap_is_direct": false, "least_direct_gap_eV": 1.9, "density_g_per_cm3": 9.78, "volume_Å3_per_atom": 16.3, "magnetic_order": "antiferromagnetic", "kind_of_order_is_decided_in_this_method": true, "net_moment_μB_per_formula_unit": 0.0, "band_gap_with_spin_orbit_eV": 1.19, "dimensions_of_bonding": 3, "is_polar": false, "nearest_neighbours_Å": {"Np–O": 2.02, "Bi–O": 2.34, "Tl–O": 3.04}, "neighbours": {"Tl1": "12 O (6 at 3.04 and 6 at 3.06 Å) [TlO₁₂ cuboctahedron]", "Tl2": "12 O (3 at 3.06, 6 at 3.07 and 3 at 3.11 Å) [TlO₁₂ cuboctahedron]", "Bi": "6 O at 2.34 Å [BiO₆ octahedron]", "Np": "6 O (3 at 2.02 and 3 at 2.15 Å) [NpO₆ octahedron]", "O1": "2 Np at 2.15 Å (180° apart) and 4 Tl (2 at 3.06 and 2 at 3.11 Å)", "O2": "1 Np at 2.02 Å, 1 Bi at 2.34 Å and 4 Tl (1 at 3.04, 1 at 3.06 and 2 at 3.07 Å)"}, "shortest_distances_of_other_pairs_Å": {"Tl–Bi": 3.73, "Tl–Np": 3.74}, "lowest_mixture_of_other_formulas": [{"formula": "Tl2NpO4", "space_group": "I4/mmm", "share_of_atoms": 0.7, "formation_energy_eV_per_atom": -2.077, "structure_is_by_analogy": true}, {"formula": "Bi2NpO6", "space_group": "Pca2_1", "share_of_atoms": 0.3, "formation_energy_eV_per_atom": -2.111, "structure_is_by_analogy": true}], "energy_above_that_mixture_meV_per_atom": 37}, "notes_on_the_results": {"notes": ["Through its 12 O, Tl1 shares faces with 6 Tl, 2 Bi and 6 Np, and corners with 12 Tl. Through its 12 O, Tl2 shares faces with 6 Tl, 3 Bi and 5 Np, and corners with 12 Tl. Through its 6 O, Bi shares faces with 8 Tl, and corners with 6 Np. Through its 6 O, Np shares faces with 8 Tl, and corners with 3 Bi and 3 Np (Np–O–Np 180°).", "The formation energy is relative to hcp Tl, rhombohedral Bi, Np's fitted energy and O₂'s fitted energy.", "Occupations of the f shells' natural orbitals, out of 1 for each spin, with U = 1 eV on Np: Np, majority 1.00, 0.38, 0.37 × 2, 0.14 × 3 and minority 0.25, 0.24 × 2, 0.13 × 3, 0.01. These 5f orbitals are found without spin–orbit coupling, which would mix them, so the real states are combinations of them.", "The electrons with a U may settle in several states, and this is the lowest that a search found in this cell.", "The band gap is indirect, from A to H. The least direct gap lies at A."]}, "run_times": {"relaxation_and_ground_state": ["The learned potential PET-OMat, first guess at the structure, which DFT may not use (15 atoms): 11 s on 4 vCPUs (Intel Xeon).", "r²SCAN+U single point, 12 runs: from 21 s (15 atoms, 36 k-points, light settings) to 2.0 min (15 atoms, 144 k-points, spin-polarised) on 4 vCPUs (Intel Xeon), summing to 10 min.", "r²SCAN+U single point, 5 runs (spin-polarised): from 12 s (30 atoms, 18 k-points, light settings) to 39 s (30 atoms, 32 k-points, light settings) on 16 vCPUs, summing to 2.1 min.", "r²SCAN+U search for the lowest filling of the orbitals, 2 runs (15 atoms, 18 k-points, spin-polarised, light settings): 42 s to 3.3 min each on 4 vCPUs (Intel Xeon).", "r²SCAN+U relaxation (15 atoms, 36 k-points, spin-polarised, 6 steps): 29 s on 16 vCPUs (AMD EPYC).", "r²SCAN+U single point with band energies, 2 runs (15 atoms, 144 k-points, spin-polarised): 38 s (bands at 7 k-points) and 47 s (bands at 39 k-points) on 16 vCPUs (Intel Xeon).", "r²SCAN+U single point with band energies (15 atoms, 36 k-points, bands at 7 k-points, spin-polarised): 62 s on 4 vCPUs (Intel Xeon).", "r²SCAN+U+SOC single point with band energies, 2 runs (15 atoms, 36 k-points): 2.4 min (bands at 7 k-points) and 6.6 min (with a search for the band edges over many further k-points) on 16 vCPUs (Intel Xeon).", "Together these used 4.5 vCPU-hours."]}}